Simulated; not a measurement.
{"formula": "K6MoBr12", "space_group": "R-3", "property": "electric field gradients and quadrupole couplings", "method": {"name": "r²SCAN+rVV10", "program": "dft", "known_error": "In our tests on 74 crystals, 83 quadrupole couplings of various elements lay typically 10% from the measured ones, and within 25% four times in five, though small ones can be far off."}, "notes": ["The gradients are for atoms at rest. Vzz is the tensor's principal value of largest size. A coupling is the size of eQVzz/h, for the isotope's tabulated quadrupole moment Q (Stone, IAEA, INDC(NDS)-0833, 2021). A site's number counts its element's sites in the structure's order."], "caution": "Some of these results are doubtful; see the notes after them.", "values": {"sites": {"K": {"Vzz_1e21_V_per_m2": -1.87, "asymmetry": 0.91, "isotope": "39K", "quadrupole_coupling_size_MHz": 2.72, "highest_NQR_line_MHz": 1.54}, "Mo": {"Vzz_1e21_V_per_m2": 1.36, "asymmetry": 0.0, "isotope": "95Mo", "quadrupole_coupling_size_MHz": 0.725, "highest_NQR_line_MHz": 0.217}, "Br1": {"Vzz_1e21_V_per_m2": 6.42, "asymmetry": 0.1, "Vzz_axis": "at 60° to its shortest bond (to K)", "isotope": "79Br", "quadrupole_coupling_size_MHz": 47.9, "highest_NQR_line_MHz": 24.0}, "Br2": {"Vzz_1e21_V_per_m2": 21.8, "asymmetry": 0.28, "Vzz_axis": "towards a neighbouring Mo", "isotope": "79Br", "quadrupole_coupling_size_MHz": 162, "highest_NQR_line_MHz": 82.2}}}, "structure": {"cell": {"a": 12.632, "c": 17.156}, "sites": [["K", "18f", 0.0143, 0.2598, 0.5968], ["Mo", "3a", 0, 0, 0], ["Br", "18f", 0.0111, 0.2545, 0.4115], ["Br", "18f", 0.0928, 0.9076, 0.9168]], "relaxed_in": "r²SCAN+rVV10", "starting_structure": "a calculated one from the Alexandria database"}, "ground_state": {"method": "r²SCAN+rVV10", "program": "dft", "energy_above_hull_meV_per_atom": 143, "magnetic_order": "none"}, "notes_on_the_results": {"notes": ["By Löwdin's projections, Br1's p orbital along the axis of Vzz holds 1.88 electrons, and the two across it 1.94 each on average; Br2's p orbital along the axis of Vzz holds 1.63 electrons, and the two across it 1.80 each on average. These counts move charge from anions to cations, so they compare only between sites with like neighbours, and to about 0.03 electron. In our tests an imbalance of under 0.2 electron followed the gradient poorly.", "Where the asymmetry is near 1, Vzz's sign and axis say little.", "The remaining notes are on the crystal's structure and ground state.", "At its size, the gap in r²SCAN+rVV10 is typically 20 to 40% too narrow, by our tests, and can be under half the real one."]}, "run_times": {"this_property": ["r²SCAN+rVV10 single point with electric field gradients (19 atoms, 54 k-points): 21 s on 16 vCPUs (Intel Xeon).", "r²SCAN+rVV10 single point (19 atoms, 54 k-points): 21 s on 16 vCPUs (Intel Xeon).", "Together these used 11 vCPU-minutes."]}}